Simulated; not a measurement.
{"formula": "Ti3Se2", "space_group": "I4/mmm", "property": "electron–phonon coupling and superconductivity", "method": {"name": "Harmonic phonons and their coupling to the electrons by linear response in r²SCAN, without spin–orbit coupling, and then the isotropic Eliashberg equations, with an assumed μ* of 0.13, the conventional value (arXiv:cond-mat/9604124), which we take at the phonons' root mean square energy", "program": "dft", "known_error": "In our tests on 39 superconductors it gave 0.3 to 5.5 times the measured transition temperature, and typically 1.3 times, on 20 its λ was typically 1.5 times the value inferred from experiment, and a few metals that hardly superconduct, or don't, got transitions of up to 12 K."}, "notes": ["The mesh of phonons stands for a supercell 15 Å wide. The electrons' smearing of 0.4 eV, with which the phonons were calculated, can hide a weak charge-density wave. For the sums over the Fermi surface, the phonons and their coupling were interpolated onto a much denser mesh.", "A transition temperature of zero means that none was found down to 0.1 K."], "caution": "Some of these results are doubtful; see the notes after them.", "structure": {"cell": {"a": 3.358, "c": 16.481}, "sites": [["Ti", "2a", 0, 0, 0], ["Ti", "4e", 0, 0, 0.4014], ["Se", "4e", 0, 0, 0.1605]], "relaxed_in": "r²SCAN+rVV10", "starting_structure": "a guess, made by putting other elements into a known structure and scaling its cell"}, "values": {"electron_phonon_coupling_lambda": 0.25, "lambda_by_the_element_that_moves": {"Ti": 0.15, "Se": 0.1}, "three_lowest_branches_share_of_lambda_percent": 32, "most_strongly_coupled_share_of_the_zone_that_gives_half_of_lambda_percent": 33, "superconducting_temperature_K": 0.0, "superconducting_temperature_at_other_mu_star_K": {"0.10": 0, "0.16": 0}, "superconducting_temperature_anisotropic_K": 0.0, "sommerfeld_coefficient_with_phonon_enhancement_mJ_per_K2_per_mol_of_formula_units": 5.7, "states_of_both_spins_at_fermi_level_per_eV_per_atom": 0.38, "plasma_energy_eV": 2.9, "root_mean_square_fermi_speed_1e6_m_per_s": 0.4, "coupling_weighted_logarithmic_mean_phonon_energy_meV": 20, "coupling_weighted_root_mean_square_phonon_energy_meV": 23, "lambda_times_mean_square_phonon_energy_meV2": 130, "phonon_energy_below_which_half_of_lambda_lies_meV": 19, "highest_phonon_energy_meV": 42}, "ground_state": {"method": "r²SCAN+rVV10", "program": "dft", "energy_above_hull_meV_per_atom": 43, "magnetic_order": "none"}, "notes_on_the_results": {"notes": ["The values aren't for the structure given, but for the one to which it relaxes again in r²SCAN without dispersion forces, where its volume is 3.8% larger and its cell's proportions change by 3%.", "With an eighth of the points on the mesh for the Fermi surface, λ comes out within 1%. The full mesh's density of states is within 3% of the converged one. The phonons' own mesh wasn't refined. The phonons were calculated directly at none of the wavevectors that would double the primitive cell, so an instability there could be missed."]}, "run_times": {"this_property": ["r²SCAN single point (5 atoms, 100 k-points): 5 s on 4 vCPUs (AMD EPYC).", "r²SCAN relaxation (5 atoms, 512 k-points, 7 steps): 19 s on 4 vCPUs (AMD EPYC).", "r²SCAN relaxation (5 atoms, 1,125 k-points, 4 steps): 7 s on 16 vCPUs (Intel Xeon).", "r²SCAN DFPT electron–phonon coupling with its ground state, Boltzmann resistivity and Eliashberg equations (5 atoms, 200 k-points, 25-point q-mesh, 5,400-point fine k- and q-mesh): 11 min on 16 vCPUs (AMD EPYC).", "Together these used 3.1 vCPU-hours."]}}